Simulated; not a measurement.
{"formula": "MgZnSe2", "space_group": "Cm", "property": "point defect", "of": {"defect": "Al on Zn's site", "site": ["Zn", "2a", 0.7483, 0, 0.2495]}, "method": {"name": "HSE06 supercell at one k-point, with the atoms held where r²SCAN+rVV10 left them after a search in PBEsol, and corrected for its size", "program": "VASP 6.6.1, with our DFT code for the band gap and the permittivities, and pydefect 0.10.1 for the correction", "known_error": "Twenty donors' levels were 0.13 eV from measured ones on average, but the eight deeper than 0.1 eV were 0.3 off and the worst 1.2."}, "notes": ["Charges from +1 to −1 were calculated, in a supercell of 48 atoms whose images lie 10.8 Å apart. There, at one mean-value k-point, away from Γ, VASP relaxed eleven defect structures with PBEsol, and then, with r²SCAN+rVV10, the best at each charge that the defect held. A relaxation stops, often at its first step in the second functional, once it is predicted to gain under 4 meV more in the first or 8 meV in the second, and that gain is counted. One that runs out of steps may have up to 50 meV left. The size correction (after Kumagai and Oba) uses a static permittivity of 7.8 to 8.1 by axis. Of two sites it is on the one that is lowest at a charge of +1, by 0.00 eV in PBEsol. Its other charges were started only there, and on another site its levels may differ.", "Only the nearest neighbours are listed, so longer bonds may be left out.", "The remaining notes are on the crystal's structure and ground state.", "The gap in r²SCAN+rVV10 is typically 20 to 30% too narrow, by our tests."], "caution": "Some of these results are doubtful; see the notes after them.", "structure": {"cell": {"a": 13.558, "b": 4.078, "c": 7.106, "beta": 99.82}, "sites": [["Mg", "2a", 0, 0, 0], ["Mg", "2a", 0.2461, 0, 0.7402], ["Zn", "2a", 0.4944, 0, 0.492], ["Zn", "2a", 0.7483, 0, 0.2495], ["Se", "2a", 0.1913, 0, 0.0683], ["Se", "2a", 0.4371, 0, 0.8005], ["Se", "2a", 0.6781, 0, 0.5452], ["Se", "2a", 0.932, 0, 0.3161]], "relaxed_in": "r²SCAN+rVV10", "starting_structure": "a calculated one from the Alexandria database"}, "values": {"host_band_gap_eV": 3.0, "stable_charges": [1, 0], "transition_levels": [{"charges": "+1/0", "above_valence_band_eV": 2.96, "below_conduction_band_eV": 0.04, "kind": "shallow donor"}]}, "ground_state": {"method": "r²SCAN+rVV10", "program": "our DFT code", "energy_above_hull_meV_per_atom": 26, "magnetic_order": "none"}, "notes_on_the_results": {"notes": ["VASP then ran HSE06 on three of the defect's structures and on the perfect cell, with the atoms held. Those are the states that were stable in r²SCAN or might become so, and the hybrid hasn't tested any other charge. The valence-band top is the perfect cell's highest level, moved by r²SCAN's step from its k-point to the true top, and the gap of 3.0 eV is HSE06's by our DFT code.", "As the Fermi level rises through the gap, the defect's charge goes from +1 to 0. (+1/0) is shallow: no deeper state of its electron was found, and a hydrogen-like model with a calculated band mass of 0.18 free-electron masses binds it by roughly 0.039 eV. No negative state was found to be stable in the gap (though the crossing (+1/−1) lies only 0.22 eV inside the conduction band).", "Counting from the valence-band top, the study from r²SCAN+rVV10's energies, in the same gap, has (+1/0) shallow, about 0.039 eV from the conduction-band bottom by a hydrogen-like model.", "At a charge of +1, it has 4 Se at 2.41 Å, where Zn had 4 Se at 2.46 Å.", "In HSE06 some of the charge is in a band at a charge of 0, so that state is left out.", "These further numbers aren't settled. A state at a charge of 0 isn't counted, since some of the charge is in a band. If it is counted, then by HSE06's own states, at +1, 0 and −1, (+1/0) lies 0.51 eV inside the conduction band. The energy of so spread an electron depends on the cell. At its one k-point, the perfect crystal's lowest empty level lies 0.93 eV above the conduction-band bottom, and the electron gains up to 0.11 eV by exchange with itself.", "A shallow level's depth isn't the hybrid's own, since the model takes its mass and permittivity from the study in r²SCAN. HSE06 often makes so wide a gap too narrow, by a few tenths of an eV or, in the widest, by over 2 eV, so levels may lie further from one edge or both than is given, and one just inside the true gap may be missed.", "Another form of this crystal is 2 meV per atom lower, so this one may be unstable to a distortion that this supercell can't hold."]}, "run_times": {"this_property": ["Our DFT code, r²SCAN single point, 2 runs (8 atoms): 10 s (60 k-points) and 20 s (225 k-points) on 4 vCPUs (AMD EPYC).", "Our DFT code, r²SCAN single point with band energies, 3 runs (8 atoms): from 9 s (60 k-points, bands at 5 k-points) to 26 s (96 k-points, bands at 4 k-points) on 4 vCPUs, summing to 60 s.", "Our DFT code, HSE06 single point (8 atoms, 64 k-points): 33 s on 16 vCPUs (AMD EPYC).", "Our DFT code, r²SCAN DFPT Γ-point phonons, permittivity and Born charges with their ground state (8 atoms, 80 k-points, further k-points of its own for the field's response): 43 s on 16 vCPUs (AMD EPYC).", "pydefect, finite-size charge corrections, 12 runs: 2 to 3 s each on 4 vCPUs, summing to 29 s.", "Its runs, timed or not, include those on the perfect crystal, and the semilocal search for the defect's structures."]}}